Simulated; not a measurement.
{"formula": "Fr3RbTe2", "space_group": "P-4m2", "property": "electric field gradients and quadrupole couplings", "method": {"name": "r²SCAN+rVV10", "program": "dft", "known_error": "In our tests on 74 crystals, 83 quadrupole couplings of various elements lay typically 10% from the measured ones, and within 25% four times in five, though small ones can be far off."}, "notes": ["The gradients are for atoms at rest. Vzz is the tensor's principal value of largest size. A coupling is the size of eQVzz/h, for the isotope's tabulated quadrupole moment Q (Stone, IAEA, INDC(NDS)-0833, 2021). A site's number counts its element's sites in the structure's order.", "Spin–orbit coupling is left out, which can move the gradients at and beside Te. In our tests it moved some heavy elements' by next to nothing, and Bi's in Bi₂Se₃ by over half.", "We haven't compared a gradient at Fr1, Fr2 and Fr3 with measurement, so the known error doesn't cover it.", "The remaining notes are on the crystal's structure and ground state.", "Nearly all the compounds of Fr from which the hull is built are copies of like elements' compounds, so a missing competing phase is likelier than usual.", "The gap in r²SCAN+rVV10 is typically 20 to 30% too narrow, by our tests."], "caution": "Some of these results are doubtful; see the notes after them.", "values": {"sites": {"Fr1": {"Vzz_1e21_V_per_m2": -3.11, "asymmetry": 0.0}, "Fr2": {"Vzz_1e21_V_per_m2": -2.16, "asymmetry": 0.0}, "Fr3": {"Vzz_1e21_V_per_m2": 3.69, "asymmetry": 0.0}, "Rb": {"Vzz_1e21_V_per_m2": 0.5, "asymmetry": 0.0, "Vzz_axis": "along c", "isotope": "87Rb", "quadrupole_coupling_size_MHz": 1.6, "highest_NQR_line_MHz": 0.801}, "Te": {"Vzz_1e21_V_per_m2": 3.28, "asymmetry": 0.98}}}, "structure": {"cell": {"a": 6.288, "c": 8.882}, "sites": [["Fr", "1a", 0, 0, 0], ["Fr", "1b", 0.5, 0.5, 0], ["Fr", "1c", 0.5, 0.5, 0.5], ["Rb", "1d", 0, 0, 0.5], ["Te", "2g", 0, 0.5, 0.2584]], "relaxed_in": "r²SCAN+rVV10", "starting_structure": "a guess, made by putting other elements into another crystal's structure, with its cell estimated from like compounds, by learned potentials and a fit to DFT's volumes"}, "ground_state": {"method": "r²SCAN+rVV10", "program": "dft", "energy_above_hull_meV_per_atom": 46, "magnetic_order": "none"}, "notes_on_the_results": {"notes": ["Where the asymmetry is near 1, Vzz's sign and axis say little."]}, "run_times": {"this_property": ["r²SCAN+rVV10 single point with electric field gradients (6 atoms, 108 k-points): 29 s on 4 vCPUs (Intel Xeon)."]}}